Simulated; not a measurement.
{"material": "amorphous Y₀.₇Hf₀.₃O₁.₆₅ on 4H-SiC", "family": "amorphous insulators on GaN and silicon carbide", "design": {"channel": "4H-SiC", "host": "Y", "guest": "Hf", "share": 0.3, "nitrogen": 0}, "what": "one periodic stack of partly crystallised Y₀.₇Hf₀.₃O₁.₆₅ and 4H-SiC(0001), with two interfaces", "formula": "Hf10Y24C120H24O68Si120", "method": "Quenched from the melt with the learned potential PET-MAD, and partly relaxed in r²SCAN with the channel's inner planes held. The barriers use this stack's line-up, HSE06 edges for the channel, and dielectric-dependent PBE0 edges for the vibrating glass. The channel is two mirrored halves, whose backs are capped with hydrogen and face each other across a gap.", "check_against_measurements": {"summary": "Barriers for holes were compared with 18 photoemission values from three groups, mostly of simple oxides on GaN. A change of insulator within one group's values was 0.63 eV off, against 1.03 eV for predicting no change, but among the metal oxides alone it was hardly better than predicting no change. Barriers for electrons failed the same check (1.6 eV off, no better than no change), and oxynitrides, the interface's own dipole and the other properties are unchecked.", "properties": {"barrier for holes": {"bar": "missed, with an error in a change of 0.63 eV, where 0.5 was allowed and predicting no change gives 1.03", "least_change_taken_as_resolved": "0.65 eV"}}, "failed": {"barrier for electrons": "an error in a change of 1.63 eV, against a bar of 0.50 and 1.60 for predicting no change"}}, "known_limit": "Against 12 measured cases on GaN and SiC, ten of this method's conduction edges were within about 0.8 eV, as often high as low. MgO's was about 3 eV too low, and that of an oxide of Al and Ti 1.5 eV too high. So a change in the barrier for electrons between insulators was no better than predicting none.", "caveats": ["By our own rule, a cell is partly crystallised if its cations' strongest Bragg peak is over half a perfect crystal's. Glassy ones have 0.15 to 0.4 of it, and some lie between.", "The hybrid's gaps of these glasses can miss those of real films by about 2 eV either way. Silica's is 9.9 eV against a measured 8.9 (Afanas'ev and Stesmans, 2000), and MgO's barriers on GaN are 2.3 eV for holes and 0.1 for electrons, against a measured 1.2 and 2.8 (Supardan and colleagues, 2019)."], "quench_ps": 13.8, "partly_crystallised": true, "strongest_bragg_peak_of_the_cations": 0.601, "barriers_ev": {"electrons": 0.089, "holes": 2.67}, "r2scan_gap_at_one_k_point_ev": 2.631, "largest_force_left_ev_angstrom": 0.43, "structure_from_learned_potential": {"lattice_angstrom": [[9.228, 5.328, 0.0], [-9.228, 5.328, 0.0], [0.0, 0.0, 44.564]], "sites_fractional": [["Si", 0.0068, 0.503, 0.6156], ["Si", 0.1634, 0.8328, 0.6141], ["Si", 0.993, 0.9979, 0.6146], ["Si", 0.1634, 0.3312, 0.6162], ["Si", 0.3353, 0.663, 0.6155], ["Si", 0.3304, 0.1641, 0.6148], ["Si", 0.5014, 0.4952, 0.6161], ["Si", 0.661, 0.8348, 0.6152], ["Si", 0.4908, 0.9957, 0.6151], ["Si", 0.6676, 0.3308, 0.6162], ["Si", 0.8309, 0.665, 0.6161], ["Si", 0.8295, 0.1661, 0.6163], ["C", 0.1701, 0.6686, 0.601], ["C", 0.3285, 0.9989, 0.6002], ["C", 0.1633, 0.1648, 0.6015], ["C", 0.3333, 0.4956, 0.6016], ["C", 0.4959, 0.8319, 0.6006], ["C", 0.5001, 0.3298, 0.6015], ["C", 0.6646, 0.6663, 0.602], ["C", 0.8294, 1.0, 0.6009], ["C", 0.6624, 0.1632, 0.6017], ["C", 0.8344, 0.4992, 0.6021], ["C", 0.9959, 0.8316, 0.601], ["C", 0.9983, 0.3321, 0.6016], ["Si", 0.1675, 0.6671, 0.5586], ["Si", 0.3326, 0.9999, 0.5582], ["Si", 0.1661, 0.1665, 0.5588], ["Si", 0.3333, 0.4991, 0.559], ["Si", 0.4991, 0.833, 0.5585], ["Si", 0.5001, 0.3327, 0.5588], ["Si", 0.6662, 0.6666, 0.5591], ["Si", 0.8326, 0.0002, 0.5586], ["Si", 0.666, 0.1662, 0.559], ["Si", 0.8335, 0.4998, 0.5591], ["Si", 0.999, 0.8329, 0.5585], ["Si", 0.9996, 0.333, 0.559], ["C", 0.1667, 0.5, 0.5444], ["C", 0.3333, 0.8333, 0.5444], ["C", 0.1667, 1.0, 0.5444], ["C", 0.3333, 0.3333, 0.5444], ["C", 0.5, 0.6667, 0.5444], ["C", 0.5, 0.1667, 0.5444], ["C", 0.6667, 0.5, 0.5444], ["C", 0.8333, 0.8333, 0.5444], ["C", 0.6667, 1.0, 0.5444], ["C", 0.8333, 0.3333, 0.5444], ["C", 0.0, 0.6667, 0.5444], ["C", 0.0, 0.1667, 0.5444], ["Si", 0.1667, 0.5, 0.5019], ["Si", 0.3333, 0.8333, 0.5019], ["Si", 0.1667, 1.0, 0.5019], ["Si", 0.3333, 0.3333, 0.5019], ["Si", 0.5, 0.6667, 0.5019], ["Si", 0.5, 0.1667, 0.5019], ["Si", 0.6667, 0.5, 0.5019], ["Si", 0.8333, 0.8333, 0.5019], ["Si", 0.6667, 1.0, 0.5019], ["Si", 0.8333, 0.3333, 0.5019], ["Si", 0.0, 0.6667, 0.5019], ["Si", 0.0, 0.1667, 0.5019], ["C", 0.1667, 0.6667, 0.4878], ["C", 0.3333, 0.0, 0.4878], ["C", 0.1667, 0.1667, 0.4878], ["C", 0.3333, 0.5, 0.4878], ["C", 0.5, 0.8333, 0.4878], ["C", 0.5, 0.3333, 0.4878], ["C", 0.6667, 0.6667, 0.4878], ["C", 0.8333, 0.0, 0.4878], ["C", 0.6667, 0.1667, 0.4878], ["C", 0.8333, 0.5, 0.4878], ["C", 0.0, 0.8333, 0.4878], ["C", 0.0, 0.3333, 0.4878], ["Si", 0.1667, 0.6667, 0.4454], ["Si", 0.3333, 0.0, 0.4454], ["Si", 0.1667, 0.1667, 0.4454], ["Si", 0.3333, 0.5, 0.4454], ["Si", 0.5, 0.8333, 0.4454], ["Si", 0.5, 0.3333, 0.4454], ["Si", 0.6667, 0.6667, 0.4454], ["Si", 0.8333, 0.0, 0.4454], ["Si", 0.6667, 0.1667, 0.4454], ["Si", 0.8333, 0.5, 0.4454], ["Si", 0.0, 0.8333, 0.4454], ["Si", 0.0, 0.3333, 0.4454], ["C", 1.0, 0.5, 0.4314], ["C", 0.1667, 0.8333, 0.4314], ["C", 0.0, 0.0, 0.4314], ["C", 0.1667, 0.3333, 0.4314], ["C", 0.3333, 0.6667, 0.4314], ["C", 0.3333, 0.1667, 0.4314], ["C", 0.5, 0.5, 0.4314], ["C", 0.6667, 0.8333, 0.4314], ["C", 0.5, 1.0, 0.4314], ["C", 0.6667, 0.3333, 0.4314], ["C", 0.8333, 0.6667, 0.4314], ["C", 0.8333, 0.1667, 0.4314], ["Si", 1.0, 0.5, 0.3889], ["Si", 0.1667, 0.8333, 0.3889], ["Si", 0.0, 0.0, 0.3889], ["Si", 0.1667, 0.3333, 0.3889], ["Si", 0.3333, 0.6667, 0.3889], ["Si", 0.3333, 0.1667, 0.3889], ["Si", 0.5, 0.5, 0.3889], ["Si", 0.6667, 0.8333, 0.3889], ["Si", 0.5, 1.0, 0.3889], ["Si", 0.6667, 0.3333, 0.3889], ["Si", 0.8333, 0.6667, 0.3889], ["Si", 0.8333, 0.1667, 0.3889], ["C", 0.1667, 0.6667, 0.3748], ["C", 0.3333, 0.0, 0.3748], ["C", 0.1667, 0.1667, 0.3748], ["C", 0.3333, 0.5, 0.3748], ["C", 0.5, 0.8333, 0.3748], ["C", 0.5, 0.3333, 0.3748], ["C", 0.6667, 0.6667, 0.3748], ["C", 0.8333, 0.0, 0.3748], ["C", 0.6667, 0.1667, 0.3748], ["C", 0.8333, 0.5, 0.3748], ["C", 0.0, 0.8333, 0.3748], ["C", 0.0, 0.3333, 0.3748], ["H", 0.1667, 0.6667, 0.3508], ["H", 0.3333, 0.0, 0.3508], ["H", 0.1667, 0.1667, 0.3508], ["H", 0.3333, 0.5, 0.3508], ["H", 0.5, 0.8333, 0.3508], ["H", 0.5, 0.3333, 0.3508], ["H", 0.6667, 0.6667, 0.3508], ["H", 0.8333, 0.0, 0.3508], ["H", 0.6667, 0.1667, 0.3508], ["H", 0.8333, 0.5, 0.3508], ["H", 0.0, 0.8333, 0.3508], ["H", 0.0, 0.3333, 0.3508], ["Si", 0.0061, 0.507, 0.9996], ["Si", 0.1659, 0.8388, 0.0012], ["Si", 0.9968, 0.0057, 0.9989], ["Si", 0.1677, 0.3365, 0.998], ["Si", 0.3356, 0.667, 0.9997], ["Si", 0.3265, 0.1651, 0.9987], ["Si", 0.4993, 0.5028, 0.0003], ["Si", 0.6656, 0.8388, 0.0012], ["Si", 0.5002, 0.0043, 0.9982], ["Si", 0.6626, 0.334, 0.9988], ["Si", 0.8375, 0.6695, 0.0008], ["Si", 0.8334, 0.1783, 0.0008], ["C", 0.1698, 0.6719, 0.014], ["C", 0.334, 0.0034, 0.0139], ["C", 0.1636, 0.1687, 0.0134], ["C", 0.3336, 0.501, 0.0142], ["C", 0.4993, 0.8367, 0.0136], ["C", 0.4969, 0.3342, 0.0129], ["C", 0.6684, 0.6703, 0.0136], ["C", 0.8318, 0.0067, 0.0135], ["C", 0.6643, 0.1704, 0.0142], ["C", 0.8337, 0.5004, 0.0131], ["C", 0.9986, 0.8386, 0.0143], ["C", 0.0036, 0.3397, 0.0138], ["Si", 0.1674, 0.6674, 0.0564], ["Si", 0.3338, 0.0008, 0.0562], ["Si", 0.1661, 0.167, 0.0559], ["Si", 0.3331, 0.4997, 0.0564], ["Si", 0.4996, 0.8341, 0.0563], ["Si", 0.4991, 0.333, 0.056], ["Si", 0.6668, 0.6672, 0.0565], ["Si", 0.8333, 0.0014, 0.0564], ["Si", 0.6659, 0.1673, 0.0563], ["Si", 0.8334, 0.4995, 0.0561], ["Si", 0.9998, 0.8346, 0.0566], ["Si", 0.0011, 0.3346, 0.0562], ["C", 0.1667, 0.5, 0.0705], ["C", 0.3333, 0.8333, 0.0705], ["C", 0.1667, 1.0, 0.0705], ["C", 0.3333, 0.3333, 0.0705], ["C", 0.5, 0.6667, 0.0705], ["C", 0.5, 0.1667, 0.0705], ["C", 0.6667, 0.5, 0.0705], ["C", 0.8333, 0.8333, 0.0705], ["C", 0.6667, 1.0, 0.0705], ["C", 0.8333, 0.3333, 0.0705], ["C", 0.0, 0.6667, 0.0705], ["C", 0.0, 0.1667, 0.0705], ["Si", 0.1667, 0.5, 0.113], ["Si", 0.3333, 0.8333, 0.113], ["Si", 0.1667, 1.0, 0.113], ["Si", 0.3333, 0.3333, 0.113], ["Si", 0.5, 0.6667, 0.113], ["Si", 0.5, 0.1667, 0.113], ["Si", 0.6667, 0.5, 0.113], ["Si", 0.8333, 0.8333, 0.113], ["Si", 0.6667, 1.0, 0.113], ["Si", 0.8333, 0.3333, 0.113], ["Si", 0.0, 0.6667, 0.113], ["Si", 0.0, 0.1667, 0.113], ["C", 0.1667, 0.6667, 0.1272], ["C", 0.3333, 0.0, 0.1272], ["C", 0.1667, 0.1667, 0.1272], ["C", 0.3333, 0.5, 0.1272], ["C", 0.5, 0.8333, 0.1272], ["C", 0.5, 0.3333, 0.1272], ["C", 0.6667, 0.6667, 0.1272], ["C", 0.8333, 0.0, 0.1272], ["C", 0.6667, 0.1667, 0.1272], ["C", 0.8333, 0.5, 0.1272], ["C", 0.0, 0.8333, 0.1272], ["C", 0.0, 0.3333, 0.1272], ["Si", 0.1667, 0.6667, 0.1695], ["Si", 0.3333, 0.0, 0.1695], ["Si", 0.1667, 0.1667, 0.1695], ["Si", 0.3333, 0.5, 0.1695], ["Si", 0.5, 0.8333, 0.1695], ["Si", 0.5, 0.3333, 0.1695], ["Si", 0.6667, 0.6667, 0.1695], ["Si", 0.8333, 0.0, 0.1695], ["Si", 0.6667, 0.1667, 0.1695], ["Si", 0.8333, 0.5, 0.1695], ["Si", 0.0, 0.8333, 0.1695], ["Si", 0.0, 0.3333, 0.1695], ["C", 1.0, 0.5, 0.1835], ["C", 0.1667, 0.8333, 0.1835], ["C", 0.0, 0.0, 0.1835], ["C", 0.1667, 0.3333, 0.1835], ["C", 0.3333, 0.6667, 0.1835], ["C", 0.3333, 0.1667, 0.1835], ["C", 0.5, 0.5, 0.1835], ["C", 0.6667, 0.8333, 0.1835], ["C", 0.5, 1.0, 0.1835], ["C", 0.6667, 0.3333, 0.1835], ["C", 0.8333, 0.6667, 0.1835], ["C", 0.8333, 0.1667, 0.1835], ["Si", 1.0, 0.5, 0.226], ["Si", 0.1667, 0.8333, 0.226], ["Si", 0.0, 0.0, 0.226], ["Si", 0.1667, 0.3333, 0.226], ["Si", 0.3333, 0.6667, 0.226], ["Si", 0.3333, 0.1667, 0.226], ["Si", 0.5, 0.5, 0.226], ["Si", 0.6667, 0.8333, 0.226], ["Si", 0.5, 1.0, 0.226], ["Si", 0.6667, 0.3333, 0.226], ["Si", 0.8333, 0.6667, 0.226], ["Si", 0.8333, 0.1667, 0.226], ["C", 0.1667, 0.6667, 0.2402], ["C", 0.3333, 0.0, 0.2402], ["C", 0.1667, 0.1667, 0.2402], ["C", 0.3333, 0.5, 0.2402], ["C", 0.5, 0.8333, 0.2402], ["C", 0.5, 0.3333, 0.2402], ["C", 0.6667, 0.6667, 0.2402], ["C", 0.8333, 0.0, 0.2402], ["C", 0.6667, 0.1667, 0.2402], ["C", 0.8333, 0.5, 0.2402], ["C", 0.0, 0.8333, 0.2402], ["C", 0.0, 0.3333, 0.2402], ["H", 0.1667, 0.6667, 0.2642], ["H", 0.3333, 0.0, 0.2642], ["H", 0.1667, 0.1667, 0.2642], ["H", 0.3333, 0.5, 0.2642], ["H", 0.5, 0.8333, 0.2642], ["H", 0.5, 0.3333, 0.2642], ["H", 0.6667, 0.6667, 0.2642], ["H", 0.8333, 0.0, 0.2642], ["H", 0.6667, 0.1667, 0.2642], ["H", 0.8333, 0.5, 0.2642], ["H", 0.0, 0.8333, 0.2642], ["H", 0.0, 0.3333, 0.2642], ["O", 0.9934, 0.9157, 0.8617], ["O", 0.5117, 0.52, 0.9627], ["O", 0.5428, 0.0491, 0.8428], ["O", 0.8143, 0.6775, 0.7569], ["Y", 0.7674, 0.796, 0.6846], ["O", 0.2694, 0.5773, 0.7123], ["O", 0.6672, 0.8383, 0.9632], ["Y", 0.6298, 0.014, 0.684], ["O", 0.7992, 0.3335, 0.8385], ["O", 0.8015, 0.9979, 0.7052], ["Y", 0.6267, 0.941, 0.8104], ["O", 0.4691, 0.986, 0.6515], ["O", 0.7617, 0.6153, 0.8595], ["O", 0.1604, 0.3299, 0.6532], ["Y", 0.4491, 0.7037, 0.7455], ["O", 0.5069, 0.3886, 0.8357], ["O", 0.7284, 0.1706, 0.7879], ["Hf", 0.1443, 0.9966, 0.6782], ["O", 0.9832, 0.0052, 0.9619], ["O", 0.3124, 0.1526, 0.9622], ["O", 0.4158, 0.3592, 0.7223], ["Y", 0.9947, 0.0067, 0.8149], ["O", 0.2971, 0.9333, 0.9095], ["O", 0.5148, 0.5692, 0.7785], ["O", 0.0178, 0.5198, 0.9624], ["O", 0.0495, 0.6419, 0.7169], ["O", 0.6736, 0.3319, 0.6535], ["O", 0.3978, 0.3174, 0.903], ["O", 0.8358, 0.8544, 0.9142], ["O", 0.1628, 0.1621, 0.7014], ["Hf", 0.5738, 0.4247, 0.8783], ["O", 0.2558, 0.5742, 0.7744], ["O", 0.9092, 0.3523, 0.7117], ["O", 0.4705, 0.7259, 0.8372], ["O", 0.7641, 0.8362, 0.8173], ["Hf", 0.6052, 0.5133, 0.7425], ["O", 0.9613, 0.7046, 0.8147], ["O", 0.0547, 0.9793, 0.7682], ["O", 0.8293, 0.6639, 0.6531], ["Y", 0.7479, 0.3006, 0.7476], ["Y", 0.3255, 0.4944, 0.8134], ["Y", 0.5563, 0.2283, 0.81], ["Y", 0.9826, 0.2014, 0.6903], ["O", 0.1195, 0.4786, 0.8288], ["Y", 0.3923, 0.8246, 0.872], ["O", 0.9616, 0.4467, 0.7763], ["O", 0.3377, 0.6564, 0.9633], ["O", 0.3973, 0.1337, 0.7731], ["Hf", 0.3958, 0.9802, 0.7462], ["O", 0.1929, 0.7744, 0.8484], ["O", 0.5691, 0.1406, 0.7186], ["O", 0.6532, 0.8469, 0.6516], ["Hf", 0.6912, 0.6876, 0.9415], ["O", 0.3045, 0.6322, 0.902], ["O", 0.0935, 0.3008, 0.7382], ["O", 0.1763, 0.3433, 0.9617], ["O", 0.8482, 0.1096, 0.8378], ["Y", 0.2129, 0.1955, 0.7498], ["O", 0.8342, 0.1996, 0.9641], ["Y", 0.0719, 0.913, 0.9287], ["O", 0.8235, 0.1653, 0.6529], ["Y", 0.4544, 0.1439, 0.9305], ["Y", 0.3351, 0.469, 0.9284], ["O", 0.1992, 0.8143, 0.7639], ["O", 0.4433, 0.8587, 0.7132], ["O", 0.3232, 0.1546, 0.6522], ["Y", 0.501, 0.2593, 0.6872], ["Hf", 0.9442, 0.3062, 0.8113], ["O", 0.0315, 0.5203, 0.6518], ["Y", 0.8422, 0.3777, 0.9337], ["O", 0.4881, 0.8908, 0.7728], ["Hf", 0.9948, 0.7329, 0.8615], ["Y", 0.8058, 0.0359, 0.9323], ["Y", 0.7253, 0.8069, 0.8693], ["Hf", 0.0185, 0.8003, 0.7441], ["O", 0.3416, 0.6526, 0.6524], ["O", 0.0057, 0.6898, 0.9058], ["O", 0.8399, 0.6682, 0.9632], ["Y", 0.1437, 0.6723, 0.8036], ["O", 0.5059, 0.4804, 0.6529], ["O", 0.1529, 0.8396, 0.9647], ["O", 0.1599, 0.8411, 0.6513], ["O", 0.8698, 0.2312, 0.904], ["O", 0.6562, 0.33, 0.9615], ["Hf", 0.0928, 0.4841, 0.7392], ["Y", 0.8728, 0.5114, 0.6813], ["O", 0.9844, 0.9944, 0.6519], ["O", 0.6498, 0.9561, 0.8893], ["Y", 0.2046, 0.7072, 0.9343], ["O", 0.5845, 0.6022, 0.9024], ["O", 0.2631, 0.9726, 0.7116], ["Y", 0.3452, 0.4696, 0.6823], ["O", 0.1116, 0.2434, 0.8029], ["O", 0.6571, 0.4077, 0.7775], ["O", 0.9757, 0.847, 0.7038], ["Hf", 0.7345, 0.1698, 0.8683], ["O", 0.6499, 0.2943, 0.8948], ["Y", 0.7301, 0.6107, 0.8068], ["O", 0.5819, 0.6521, 0.7145], ["O", 0.5056, 0.0135, 0.9618], ["O", 0.6941, 0.4347, 0.7137], ["Y", 0.254, 0.7482, 0.6837]]}, "structure_after_r2scan": {"lattice_angstrom": [[9.228, 5.328, 0.0], [-9.228, 5.328, 0.0], [0.0, 0.0, 44.564]], "sites_fractional": [["Si", 0.0066, 0.5017, 0.6151], ["Si", 0.1658, 0.8322, 0.6144], ["Si", 0.9939, 0.9962, 0.6147], ["Si", 0.1617, 0.33, 0.6159], ["Si", 0.3367, 0.6644, 0.6152], ["Si", 0.3299, 0.1649, 0.6151], ["Si", 0.5007, 0.4972, 0.6159], ["Si", 0.6631, 0.8311, 0.6144], ["Si", 0.4958, 0.0026, 0.6153], ["Si", 0.666, 0.3304, 0.6154], ["Si", 0.8322, 0.6623, 0.6158], ["Si", 0.8271, 0.1626, 0.6161], ["C", 0.1701, 0.6679, 0.6009], ["C", 0.33, 0.9997, 0.6007], ["C", 0.1631, 0.164, 0.6015], ["C", 0.3322, 0.4958, 0.6015], ["C", 0.4987, 0.835, 0.6012], ["C", 0.4989, 0.3304, 0.6015], ["C", 0.6662, 0.6647, 0.6014], ["C", 0.8304, 0.9984, 0.601], ["C", 0.6642, 0.165, 0.6009], ["C", 0.8347, 0.4978, 0.6018], ["C", 0.9976, 0.8306, 0.6014], ["C", 0.9965, 0.3303, 0.6017], ["Si", 0.1675, 0.667, 0.5585], ["Si", 0.3329, 0.0, 0.5584], ["Si", 0.1661, 0.1663, 0.5588], ["Si", 0.333, 0.499, 0.5589], ["Si", 0.4997, 0.8339, 0.5587], ["Si", 0.4996, 0.3326, 0.5588], ["Si", 0.6666, 0.6661, 0.5588], ["Si", 0.8328, 0.9999, 0.5586], ["Si", 0.6663, 0.1663, 0.5587], ["Si", 0.8335, 0.4994, 0.5589], ["Si", 0.9993, 0.8327, 0.5587], ["Si", 0.9991, 0.3325, 0.5589], ["C", 0.1667, 0.5, 0.5444], ["C", 0.3333, 0.8333, 0.5444], ["C", 0.1667, 1.0, 0.5444], ["C", 0.3333, 0.3333, 0.5444], ["C", 0.5, 0.6667, 0.5444], ["C", 0.5, 0.1667, 0.5444], ["C", 0.6667, 0.5, 0.5444], ["C", 0.8333, 0.8333, 0.5444], ["C", 0.6667, 1.0, 0.5444], ["C", 0.8333, 0.3333, 0.5444], ["C", 0.0, 0.6667, 0.5444], ["C", 0.0, 0.1667, 0.5444], ["Si", 0.1667, 0.5, 0.5019], ["Si", 0.3333, 0.8333, 0.5019], ["Si", 0.1667, 1.0, 0.5019], ["Si", 0.3333, 0.3333, 0.5019], ["Si", 0.5, 0.6667, 0.5019], ["Si", 0.5, 0.1667, 0.5019], ["Si", 0.6667, 0.5, 0.5019], ["Si", 0.8333, 0.8333, 0.5019], ["Si", 0.6667, 1.0, 0.5019], ["Si", 0.8333, 0.3333, 0.5019], ["Si", 0.0, 0.6667, 0.5019], ["Si", 0.0, 0.1667, 0.5019], ["C", 0.1667, 0.6667, 0.4878], ["C", 0.3333, 0.0, 0.4878], ["C", 0.1667, 0.1667, 0.4878], ["C", 0.3333, 0.5, 0.4878], ["C", 0.5, 0.8333, 0.4878], ["C", 0.5, 0.3333, 0.4878], ["C", 0.6667, 0.6667, 0.4878], ["C", 0.8333, 0.0, 0.4878], ["C", 0.6667, 0.1667, 0.4878], ["C", 0.8333, 0.5, 0.4878], ["C", 0.0, 0.8333, 0.4878], ["C", 0.0, 0.3333, 0.4878], ["Si", 0.1667, 0.6667, 0.4454], ["Si", 0.3333, 0.0, 0.4454], ["Si", 0.1667, 0.1667, 0.4454], ["Si", 0.3333, 0.5, 0.4454], ["Si", 0.5, 0.8333, 0.4454], ["Si", 0.5, 0.3333, 0.4454], ["Si", 0.6667, 0.6667, 0.4454], ["Si", 0.8333, 0.0, 0.4454], ["Si", 0.6667, 0.1667, 0.4454], ["Si", 0.8333, 0.5, 0.4454], ["Si", 0.0, 0.8333, 0.4454], ["Si", 0.0, 0.3333, 0.4454], ["C", 1.0, 0.5, 0.4314], ["C", 0.1667, 0.8333, 0.4314], ["C", 0.0, 0.0, 0.4314], ["C", 0.1667, 0.3333, 0.4314], ["C", 0.3333, 0.6667, 0.4314], ["C", 0.3333, 0.1667, 0.4314], ["C", 0.5, 0.5, 0.4314], ["C", 0.6667, 0.8333, 0.4314], ["C", 0.5, 1.0, 0.4314], ["C", 0.6667, 0.3333, 0.4314], ["C", 0.8333, 0.6667, 0.4314], ["C", 0.8333, 0.1667, 0.4314], ["Si", 1.0, 0.5, 0.3889], ["Si", 0.1667, 0.8333, 0.3889], ["Si", 0.0, 0.0, 0.3889], ["Si", 0.1667, 0.3333, 0.3889], ["Si", 0.3333, 0.6667, 0.3889], ["Si", 0.3333, 0.1667, 0.3889], ["Si", 0.5, 0.5, 0.3889], ["Si", 0.6667, 0.8333, 0.3889], ["Si", 0.5, 1.0, 0.3889], ["Si", 0.6667, 0.3333, 0.3889], ["Si", 0.8333, 0.6667, 0.3889], ["Si", 0.8333, 0.1667, 0.3889], ["C", 0.1667, 0.6667, 0.3748], ["C", 0.3333, 0.0, 0.3748], ["C", 0.1667, 0.1667, 0.3748], ["C", 0.3333, 0.5, 0.3748], ["C", 0.5, 0.8333, 0.3748], ["C", 0.5, 0.3333, 0.3748], ["C", 0.6667, 0.6667, 0.3748], ["C", 0.8333, 0.0, 0.3748], ["C", 0.6667, 0.1667, 0.3748], ["C", 0.8333, 0.5, 0.3748], ["C", 0.0, 0.8333, 0.3748], ["C", 0.0, 0.3333, 0.3748], ["H", 0.1667, 0.6667, 0.3508], ["H", 0.3333, 0.0, 0.3508], ["H", 0.1667, 0.1667, 0.3508], ["H", 0.3333, 0.5, 0.3508], ["H", 0.5, 0.8333, 0.3508], ["H", 0.5, 0.3333, 0.3508], ["H", 0.6667, 0.6667, 0.3508], ["H", 0.8333, 0.0, 0.3508], ["H", 0.6667, 0.1667, 0.3508], ["H", 0.8333, 0.5, 0.3508], ["H", 0.0, 0.8333, 0.3508], ["H", 0.0, 0.3333, 0.3508], ["Si", 0.0056, 0.5042, 0.9998], ["Si", 0.1669, 0.8361, 0.0011], ["Si", 0.9993, 0.0035, 0.9986], ["Si", 0.1675, 0.3343, 0.9982], ["Si", 0.3366, 0.6651, 0.0], ["Si", 0.3284, 0.1645, 0.9988], ["Si", 0.4996, 0.5007, 0.0005], ["Si", 0.6661, 0.8372, 0.0008], ["Si", 0.5, 0.0015, 0.9986], ["Si", 0.6634, 0.3322, 0.9986], ["Si", 0.8382, 0.6681, 0.0007], ["Si", 0.8332, 0.1751, 0.0006], ["C", 0.17, 0.6696, 0.014], ["C", 0.334, 0.0016, 0.0139], ["C", 0.1647, 0.1672, 0.0133], ["C", 0.3339, 0.4989, 0.0143], ["C", 0.5003, 0.835, 0.0137], ["C", 0.4982, 0.3332, 0.013], ["C", 0.669, 0.669, 0.0134], ["C", 0.8333, 0.0047, 0.0131], ["C", 0.6648, 0.1685, 0.014], ["C", 0.8339, 0.4994, 0.013], ["C", 0.9998, 0.8366, 0.014], ["C", 0.003, 0.337, 0.0138], ["Si", 0.1675, 0.667, 0.0564], ["Si", 0.3337, 0.0004, 0.0562], ["Si", 0.1661, 0.1666, 0.0559], ["Si", 0.333, 0.4991, 0.0564], ["Si", 0.4999, 0.8338, 0.0563], ["Si", 0.4993, 0.3327, 0.056], ["Si", 0.667, 0.667, 0.0565], ["Si", 0.8335, 0.0011, 0.0562], ["Si", 0.6659, 0.167, 0.0563], ["Si", 0.8332, 0.4993, 0.0561], ["Si", 0.0, 0.8343, 0.0565], ["Si", 0.0009, 0.3341, 0.0562], ["C", 0.1667, 0.5, 0.0705], ["C", 0.3333, 0.8333, 0.0705], ["C", 0.1667, 1.0, 0.0705], ["C", 0.3333, 0.3333, 0.0705], ["C", 0.5, 0.6667, 0.0705], ["C", 0.5, 0.1667, 0.0705], ["C", 0.6667, 0.5, 0.0705], ["C", 0.8333, 0.8333, 0.0705], ["C", 0.6667, 1.0, 0.0705], ["C", 0.8333, 0.3333, 0.0705], ["C", 0.0, 0.6667, 0.0705], ["C", 0.0, 0.1667, 0.0705], ["Si", 0.1667, 0.5, 0.113], ["Si", 0.3333, 0.8333, 0.113], ["Si", 0.1667, 1.0, 0.113], ["Si", 0.3333, 0.3333, 0.113], ["Si", 0.5, 0.6667, 0.113], ["Si", 0.5, 0.1667, 0.113], ["Si", 0.6667, 0.5, 0.113], ["Si", 0.8333, 0.8333, 0.113], ["Si", 0.6667, 1.0, 0.113], ["Si", 0.8333, 0.3333, 0.113], ["Si", 0.0, 0.6667, 0.113], ["Si", 0.0, 0.1667, 0.113], ["C", 0.1667, 0.6667, 0.1272], ["C", 0.3333, 0.0, 0.1272], ["C", 0.1667, 0.1667, 0.1272], ["C", 0.3333, 0.5, 0.1272], ["C", 0.5, 0.8333, 0.1272], ["C", 0.5, 0.3333, 0.1272], ["C", 0.6667, 0.6667, 0.1272], ["C", 0.8333, 0.0, 0.1272], ["C", 0.6667, 0.1667, 0.1272], ["C", 0.8333, 0.5, 0.1272], ["C", 0.0, 0.8333, 0.1272], ["C", 0.0, 0.3333, 0.1272], ["Si", 0.1667, 0.6667, 0.1695], ["Si", 0.3333, 0.0, 0.1695], ["Si", 0.1667, 0.1667, 0.1695], ["Si", 0.3333, 0.5, 0.1695], ["Si", 0.5, 0.8333, 0.1695], ["Si", 0.5, 0.3333, 0.1695], ["Si", 0.6667, 0.6667, 0.1695], ["Si", 0.8333, 0.0, 0.1695], ["Si", 0.6667, 0.1667, 0.1695], ["Si", 0.8333, 0.5, 0.1695], ["Si", 0.0, 0.8333, 0.1695], ["Si", 0.0, 0.3333, 0.1695], ["C", 1.0, 0.5, 0.1835], ["C", 0.1667, 0.8333, 0.1835], ["C", 0.0, 0.0, 0.1835], ["C", 0.1667, 0.3333, 0.1835], ["C", 0.3333, 0.6667, 0.1835], ["C", 0.3333, 0.1667, 0.1835], ["C", 0.5, 0.5, 0.1835], ["C", 0.6667, 0.8333, 0.1835], ["C", 0.5, 1.0, 0.1835], ["C", 0.6667, 0.3333, 0.1835], ["C", 0.8333, 0.6667, 0.1835], ["C", 0.8333, 0.1667, 0.1835], ["Si", 1.0, 0.5, 0.226], ["Si", 0.1667, 0.8333, 0.226], ["Si", 0.0, 0.0, 0.226], ["Si", 0.1667, 0.3333, 0.226], ["Si", 0.3333, 0.6667, 0.226], ["Si", 0.3333, 0.1667, 0.226], ["Si", 0.5, 0.5, 0.226], ["Si", 0.6667, 0.8333, 0.226], ["Si", 0.5, 1.0, 0.226], ["Si", 0.6667, 0.3333, 0.226], ["Si", 0.8333, 0.6667, 0.226], ["Si", 0.8333, 0.1667, 0.226], ["C", 0.1667, 0.6667, 0.2402], ["C", 0.3333, 0.0, 0.2402], ["C", 0.1667, 0.1667, 0.2402], ["C", 0.3333, 0.5, 0.2402], ["C", 0.5, 0.8333, 0.2402], ["C", 0.5, 0.3333, 0.2402], ["C", 0.6667, 0.6667, 0.2402], ["C", 0.8333, 0.0, 0.2402], ["C", 0.6667, 0.1667, 0.2402], ["C", 0.8333, 0.5, 0.2402], ["C", 0.0, 0.8333, 0.2402], ["C", 0.0, 0.3333, 0.2402], ["H", 0.1667, 0.6667, 0.2642], ["H", 0.3333, 0.0, 0.2642], ["H", 0.1667, 0.1667, 0.2642], ["H", 0.3333, 0.5, 0.2642], ["H", 0.5, 0.8333, 0.2642], ["H", 0.5, 0.3333, 0.2642], ["H", 0.6667, 0.6667, 0.2642], ["H", 0.8333, 0.0, 0.2642], ["H", 0.6667, 0.1667, 0.2642], ["H", 0.8333, 0.5, 0.2642], ["H", 0.0, 0.8333, 0.2642], ["H", 0.0, 0.3333, 0.2642], ["O", 0.0071, 0.8948, 0.8612], ["O", 0.5116, 0.5154, 0.9629], ["O", 0.5439, 0.0321, 0.843], ["O", 0.8064, 0.6474, 0.7569], ["Y", 0.762, 0.7675, 0.6845], ["O", 0.2555, 0.5307, 0.7112], ["O", 0.6701, 0.8362, 0.9628], ["Y", 0.607, 0.9605, 0.683], ["O", 0.7918, 0.3211, 0.8391], ["O", 0.7907, 0.9692, 0.7047], ["Y", 0.6302, 0.9208, 0.8102], ["O", 0.488, 0.0177, 0.6522], ["O", 0.7617, 0.5993, 0.8592], ["O", 0.1516, 0.3217, 0.6527], ["Y", 0.4391, 0.6707, 0.7446], ["O", 0.5045, 0.3713, 0.8358], ["O", 0.7241, 0.1491, 0.7888], ["Hf", 0.1434, 0.9878, 0.6786], ["O", 0.9879, 0.9991, 0.9613], ["O", 0.319, 0.1554, 0.9624], ["O", 0.4101, 0.322, 0.7232], ["Y", 0.0082, 0.9888, 0.8155], ["O", 0.2951, 0.9171, 0.9091], ["O", 0.509, 0.5401, 0.7784], ["O", 0.0161, 0.5146, 0.9627], ["O", 0.0364, 0.6122, 0.7173], ["O", 0.6681, 0.3286, 0.6525], ["O", 0.3954, 0.3052, 0.9024], ["O", 0.8349, 0.8434, 0.9135], ["O", 0.1569, 0.1575, 0.7004], ["Hf", 0.5726, 0.4101, 0.8785], ["O", 0.2504, 0.5413, 0.7736], ["O", 0.9053, 0.3295, 0.7108], ["O", 0.5062, 0.7321, 0.8425], ["O", 0.7754, 0.8225, 0.8163], ["Hf", 0.5956, 0.4785, 0.7427], ["O", 0.9602, 0.6668, 0.8151], ["O", 0.0494, 0.9465, 0.7688], ["O", 0.8332, 0.6534, 0.6529], ["Y", 0.7435, 0.2716, 0.7472], ["Y", 0.3148, 0.4399, 0.8112], ["Y", 0.547, 0.2035, 0.8107], ["Y", 0.9657, 0.1752, 0.6887], ["O", 0.118, 0.4445, 0.827], ["Y", 0.3978, 0.8152, 0.8734], ["O", 0.955, 0.4265, 0.7763], ["O", 0.3407, 0.6533, 0.9638], ["O", 0.3962, 0.1013, 0.7742], ["Hf", 0.3897, 0.9506, 0.7461], ["O", 0.1972, 0.7495, 0.8479], ["O", 0.5728, 0.101, 0.7197], ["O", 0.6574, 0.8299, 0.6512], ["Hf", 0.6888, 0.6815, 0.9416], ["O", 0.3068, 0.6197, 0.9024], ["O", 0.0653, 0.2581, 0.7429], ["O", 0.1741, 0.3392, 0.9617], ["O", 0.8521, 0.0999, 0.8382], ["Y", 0.2031, 0.163, 0.75], ["O", 0.8328, 0.1929, 0.9638], ["Y", 0.0616, 0.8892, 0.9283], ["O", 0.8117, 0.1501, 0.6528], ["Y", 0.4521, 0.1314, 0.9312], ["Y", 0.3349, 0.4554, 0.9286], ["O", 0.1938, 0.7855, 0.7626], ["O", 0.4157, 0.8185, 0.7127], ["O", 0.3204, 0.1585, 0.653], ["Y", 0.4997, 0.2083, 0.6867], ["Hf", 0.9223, 0.2915, 0.8126], ["O", 0.0308, 0.5186, 0.6517], ["Y", 0.8445, 0.3737, 0.9336], ["O", 0.4834, 0.8583, 0.773], ["Hf", 0.9966, 0.7074, 0.861], ["Y", 0.8175, 0.0325, 0.9327], ["Y", 0.7183, 0.7871, 0.8685], ["Hf", 0.0081, 0.7682, 0.7441], ["O", 0.3469, 0.6614, 0.6517], ["O", 0.9987, 0.661, 0.9057], ["O", 0.8425, 0.6697, 0.9627], ["Y", 0.1505, 0.6482, 0.8032], ["O", 0.5061, 0.4911, 0.6525], ["O", 0.1558, 0.8329, 0.9644], ["O", 0.1686, 0.8394, 0.6519], ["O", 0.876, 0.2267, 0.9035], ["O", 0.6589, 0.3279, 0.9612], ["Hf", 0.0848, 0.4487, 0.7395], ["Y", 0.8579, 0.4828, 0.6806], ["O", 0.9859, 0.9881, 0.6522], ["O", 0.6544, 0.9511, 0.8913], ["Y", 0.2062, 0.6954, 0.9348], ["O", 0.5864, 0.5885, 0.9025], ["O", 0.2773, 0.9866, 0.7119], ["Y", 0.3347, 0.4143, 0.6833], ["O", 0.158, 0.2167, 0.8019], ["O", 0.6526, 0.3797, 0.7779], ["O", 0.9786, 0.8329, 0.7044], ["Hf", 0.7326, 0.1523, 0.8698], ["O", 0.6455, 0.2766, 0.8947], ["Y", 0.73, 0.5891, 0.8066], ["O", 0.5785, 0.6222, 0.7152], ["O", 0.5018, 0.0058, 0.9622], ["O", 0.6838, 0.397, 0.7141], ["Y", 0.2233, 0.701, 0.6826]]}, "definitions": "The barrier for holes is the channel's valence edge less the insulator's, and that for electrons is the insulator's conduction edge less the channel's. By our own rule, the glass's valence edge passes over one filled level for every 20 anions, which in oxides usually puts it 0.2 to 0.7 eV under the highest, and with nitrogen can put it further. Its conduction edge passes over up to as many empty levels that are spread over fewer than ten atoms.", "run_times": ["r²SCAN and HSE06 on the channel's crystal (8 atoms): 8 s on 16 vCPUs (Intel Xeon).", "melt, quench and vibrations of the glass with PET-MAD, 6 runs (98 atoms): 1,055 to 2,148 s each on 4 vCPUs (AMD EPYC, Intel Xeon).", "r²SCAN relaxation of the glass in the DFT code, 6 runs (98 atoms): 150 to 453 s each on 16 vCPUs (AMD EPYC, Intel Xeon).", "levels of the glass in the DFT code, once with HSE06 and twice with dielectric-dependent PBE0, 6 runs (98 atoms): 297 to 705 s each on 16 vCPUs (AMD EPYC, Intel Xeon).", "melt and quench of the insulator on the channel with PET-MAD, 10 runs (270 atoms): 966 to 1,802 s each on 16 vCPUs (AMD EPYC, Intel Xeon).", "r²SCAN relaxation of the stack in the DFT code, 10 runs (366 atoms): 234 to 799 s each on 16 vCPUs (AMD EPYC, Intel Xeon)."]}